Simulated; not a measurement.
{"formula": "LiNbO3", "space_group": "C2/m", "property": "Bader charges", "method": {"name": "r²SCAN, with Bader's analysis of the density", "program": "our DFT code", "known_error": "In our tests on over 100 crystals, our DFT code's and VASP's mean charges of an element differed by 0.01 e in the median, and by about 0.3 e at most, in perchlorates, where our DFT code's match a calculation with all the electrons."}, "notes": ["A Bader charge is not an oxidation state: in a salt it's usually smaller, and in an alloy it also counts how the atoms share the space.", "Our own script averages the atoms' charges, and gives any maximum of the density on a bond between two like atoms of a non-metal or metalloid to those atoms.", "The remaining notes are on the crystal's structure and ground state.", "In a wide-gap oxide of Ti, V, Nb, Ta, Mo or W, the gap in r²SCAN is typically 0 to 15% below the measured edge of absorption, by our tests."], "structure": {"cell": {"a": 5.041, "b": 9.671, "c": 5.055, "beta": 101.52}, "sites": [["Li", "4g", 0, 0.1643, 0], ["Nb", "4h", 0, 0.344, 0.5], ["O", "4i", 0.3027, 0, 0.2977], ["O", "8j", 0.2434, 0.2917, 0.2637]], "relaxed_in": "r²SCAN", "starting_structure": "a calculated one from the Materials Project"}, "values": {"mean_charges_e": {"Li": 0.92, "Nb": 2.84, "O": -1.25}, "mean_basin_volumes_Å3": {"Li": 3.4, "Nb": 9.1, "O": 16.0}}, "ground_state": {"method": "r²SCAN", "program": "our DFT code", "energy_above_hull_meV_per_atom": 60, "magnetic_order": "none"}, "notes_on_the_results": {"notes": ["The remaining notes are on the crystal's structure and ground state.", "The crystal lies 60 meV per atom above another structure of this formula, a measured one (COD 2101175) in space group R3c."]}, "run_times": {"this_property": ["Our DFT code, r²SCAN single point with Bader charges (10 atoms, 320 k-points): 21 s on 4 vCPUs (AMD EPYC)."]}}